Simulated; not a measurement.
{"series": "Wet etching by H₂O₂, as an oxidant, with 6 further water molecules: Ga(OH)₂(H₂O) bound to an element of group V", "what_changes": "the group that leaves", "about": "These values are gathered from the members' own records, and the series may have further members that aren't given here. A pair of members is compared in the methods that have both. The methods disagree on it if two put it in opposite orders, each by more than any stated margin, and it's otherwise too close to tell if one is within that margin. Signs are counted likewise. A percentage is null where the mean size is within the margin. Agreement between methods doesn't show that they're right.", "quantities": [{"quantity": "the free-energy barrier at 25 °C, in kJ/mol, as the largest rise from the separate reactants, their complex or an intermediate", "methods_and_checks": ["Each cluster is a free molecule, whose name gives the bond that breaks after a dash, or as atoms 1 and 2 of its SMILES, and one step's rate isn't a film's etch rate. The functionals' values are def2-TZVPD single points by PySCF 2.15.1, in SMD water unless another continuum is named, on B3LYP-D4's structures, which a learned potential proposed, and with B3LYP-D4's vibrations. Any CCSD(T) is Psi4 1.11's DLPNO, with MP2's correction to the basis limit and ωB97M-V's solvation. The separate reactants are the cluster alone, and the etchant with its waters, each at 1 mol/L but for water, which is pure. Every method's barrier is along the path whose top is the lowest found by ωB97M-V, though it may start from a minimum beside that path, and every method's highest free energy is on that same path, which needn't be the lowest by the other methods. These calculations missed their check against measurements. ωB97M-V's barriers are 13 kJ/mol (17%) off on average for molecules in water, and order 49 of 53 clearly different pairs rightly, but its differences are about as far off as the measured ones are large. Against films' etch rates it's 27 kJ/mol (30%) off for Si, Ge and their compounds, and 44 (54%) too low for metals' oxides. It orders only 24 of 35 clear pairs of films rightly, and wrongly makes nitride faster than silica in dilute HF, and Ge slower than Si in H₂O₂.", "A metal starts with at most four neighbours here, fewer than it has in many solids, and so may react far more easily than its film. Its levels include its uptake of water, which is taken to be fast, so they aren't like for like with a nonmetal's. It can take up only the case's own few waters, which it shares with any second metal, so it may still have too few.", "In our oxidations by peroxides, ωB97M-V is on average 14 kJ/mol (about 12% of the barrier) above CCSD(T) at 100 highest saddles whose O–O is over 1.7 Å, by up to 49, but on average level with it at 292 shorter ones. So a barrier with a long O–O is probably too high, and its choice between two mechanisms with unlike O–O lengths is unreliable.", "The products' complex is the lowest oxidised form that was found, which may lie further steps beyond the last saddle."], "members": [{"member": "Ga(OH)₂(H₂O)–PH₂", "note": "Oxidation in several steps.", "ωB97M-V": 99.3, "PBE0-D3(BJ)": 84.0, "r²SCAN-D4": 58.0, "LC-ωPBE-D3(BJ)": 116.0, "ωB97M-V in C-PCM": 94.9}, {"member": "Ga(OH)₂(H₂O)–AsH₂", "note": "Oxidation in several steps. Its record lists a doubt.", "ωB97M-V": 116.8, "PBE0-D3(BJ)": 99.1, "r²SCAN-D4": 54.7, "LC-ωPBE-D3(BJ)": 141.4, "ωB97M-V in C-PCM": 115.8}], "agreement": {"margin": 4.0, "all methods": {"on_each_member's_sign": {"agree": 2, "disagree": 0}, "on_each_pair's_order": {"agree": 0, "disagree": 0, "too_close_to_tell": 1}}, "PBE0-D3(BJ) against ωB97M-V": {"on_each_member's_sign": {"agree": 2, "disagree": 0}, "on_each_pair's_order": {"agree": 1, "disagree": 0}, "mean_difference": -16.5, "mean_absolute_difference_as_percent_of_the_mean_size": 15.3, "mean_absolute_difference_in_changes_between_members_as_percent_of_their_mean_size": 13.7}, "r²SCAN-D4 against ωB97M-V": {"on_each_member's_sign": {"agree": 2, "disagree": 0}, "on_each_pair's_order": {"agree": 0, "disagree": 0, "too_close_to_tell": 1}, "mean_difference": -51.7, "mean_absolute_difference_as_percent_of_the_mean_size": 47.8, "mean_absolute_difference_in_changes_between_members_as_percent_of_their_mean_size": 118.9}, "LC-ωPBE-D3(BJ) against ωB97M-V": {"on_each_member's_sign": {"agree": 2, "disagree": 0}, "on_each_pair's_order": {"agree": 1, "disagree": 0}, "mean_difference": 20.7, "mean_absolute_difference_as_percent_of_the_mean_size": 19.1, "mean_absolute_difference_in_changes_between_members_as_percent_of_their_mean_size": 45.1}, "ωB97M-V in C-PCM against ωB97M-V": {"on_each_member's_sign": {"agree": 2, "disagree": 0}, "on_each_pair's_order": {"agree": 1, "disagree": 0}, "mean_difference": -2.7, "mean_absolute_difference_as_percent_of_the_mean_size": 2.5, "mean_absolute_difference_in_changes_between_members_as_percent_of_their_mean_size": 19.4}}}, {"quantity": "the path's highest free energy above the separate reactants at 25 °C, in kJ/mol", "methods_and_checks": ["Each cluster is a free molecule, whose name gives the bond that breaks after a dash, or as atoms 1 and 2 of its SMILES, and one step's rate isn't a film's etch rate. The functionals' values are def2-TZVPD single points by PySCF 2.15.1, in SMD water unless another continuum is named, on B3LYP-D4's structures, which a learned potential proposed, and with B3LYP-D4's vibrations. Any CCSD(T) is Psi4 1.11's DLPNO, with MP2's correction to the basis limit and ωB97M-V's solvation. The separate reactants are the cluster alone, and the etchant with its waters, each at 1 mol/L but for water, which is pure. Every method's barrier is along the path whose top is the lowest found by ωB97M-V, though it may start from a minimum beside that path, and every method's highest free energy is on that same path, which needn't be the lowest by the other methods. These calculations missed their check against measurements. ωB97M-V's barriers are 13 kJ/mol (17%) off on average for molecules in water, and order 49 of 53 clearly different pairs rightly, but its differences are about as far off as the measured ones are large. Against films' etch rates it's 27 kJ/mol (30%) off for Si, Ge and their compounds, and 44 (54%) too low for metals' oxides. It orders only 24 of 35 clear pairs of films rightly, and wrongly makes nitride faster than silica in dilute HF, and Ge slower than Si in H₂O₂.", "A metal starts with at most four neighbours here, fewer than it has in many solids, and so may react far more easily than its film. Its levels include its uptake of water, which is taken to be fast, so they aren't like for like with a nonmetal's. It can take up only the case's own few waters, which it shares with any second metal, so it may still have too few.", "In our oxidations by peroxides, ωB97M-V is on average 14 kJ/mol (about 12% of the barrier) above CCSD(T) at 100 highest saddles whose O–O is over 1.7 Å, by up to 49, but on average level with it at 292 shorter ones. So a barrier with a long O–O is probably too high, and its choice between two mechanisms with unlike O–O lengths is unreliable.", "The products' complex is the lowest oxidised form that was found, which may lie further steps beyond the last saddle."], "members": [{"member": "Ga(OH)₂(H₂O)–PH₂", "ωB97M-V": 93.0, "PBE0-D3(BJ)": 69.5, "r²SCAN-D4": 37.9, "LC-ωPBE-D3(BJ)": 109.2, "ωB97M-V in C-PCM": 79.2}, {"member": "Ga(OH)₂(H₂O)–AsH₂", "ωB97M-V": 108.1, "PBE0-D3(BJ)": 80.4, "r²SCAN-D4": 33.3, "LC-ωPBE-D3(BJ)": 130.2, "ωB97M-V in C-PCM": 99.6}], "agreement": {"margin": 4.0, "all methods": {"on_each_member's_sign": {"agree": 2, "disagree": 0}, "on_each_pair's_order": {"agree": 0, "disagree": 1}}, "PBE0-D3(BJ) against ωB97M-V": {"on_each_member's_sign": {"agree": 2, "disagree": 0}, "on_each_pair's_order": {"agree": 1, "disagree": 0}, "mean_difference": -25.6, "mean_absolute_difference_as_percent_of_the_mean_size": 25.5, "mean_absolute_difference_in_changes_between_members_as_percent_of_their_mean_size": 27.8}, "r²SCAN-D4 against ωB97M-V": {"on_each_member's_sign": {"agree": 2, "disagree": 0}, "on_each_pair's_order": {"agree": 0, "disagree": 1}, "mean_difference": -65.0, "mean_absolute_difference_as_percent_of_the_mean_size": 64.6, "mean_absolute_difference_in_changes_between_members_as_percent_of_their_mean_size": 130.5}, "LC-ωPBE-D3(BJ) against ωB97M-V": {"on_each_member's_sign": {"agree": 2, "disagree": 0}, "on_each_pair's_order": {"agree": 1, "disagree": 0}, "mean_difference": 19.1, "mean_absolute_difference_as_percent_of_the_mean_size": 19.0, "mean_absolute_difference_in_changes_between_members_as_percent_of_their_mean_size": 39.1}, "ωB97M-V in C-PCM against ωB97M-V": {"on_each_member's_sign": {"agree": 2, "disagree": 0}, "on_each_pair's_order": {"agree": 1, "disagree": 0}, "mean_difference": -11.1, "mean_absolute_difference_as_percent_of_the_mean_size": 11.1, "mean_absolute_difference_in_changes_between_members_as_percent_of_their_mean_size": 35.1}}}, {"quantity": "the free energy of the whole reaction with the neutral reagent, between separate molecules with no explicit water at 25 °C, in kJ/mol", "methods_and_checks": ["Each cluster is a free molecule, whose name gives the bond that breaks after a dash, or as atoms 1 and 2 of its SMILES, and one step's rate isn't a film's etch rate. The functionals' values are def2-TZVPD single points by PySCF 2.15.1, in SMD water unless another continuum is named, on B3LYP-D4's structures, which a learned potential proposed, and with B3LYP-D4's vibrations. Any CCSD(T) is Psi4 1.11's DLPNO, with MP2's correction to the basis limit and ωB97M-V's solvation. The separate reactants are the cluster alone, and the etchant with its waters, each at 1 mol/L but for water, which is pure.", "Against eight measured equilibria, ωB97M-V's net reactions are 28 kJ/mol (109%) too favourable for the four in which HF replaces a borate's OH, and 6 (47%) off on average for the rest."], "members": [{"member": "Ga(OH)₂(H₂O)–PH₂", "ωB97M-V": -337.3, "PBE0-D3(BJ)": -322.6, "r²SCAN-D4": -328.5, "LC-ωPBE-D3(BJ)": -336.5, "CCSD(T)": -344.1, "ωB97M-V in C-PCM": -336.1}, {"member": "Ga(OH)₂(H₂O)–AsH₂", "note": "The form of [OH][Ga]([OH])(<-[OH2])[O][AsH2] that is used has OH(As)(Ga) and OH(Ga) in place of the named form's O(As)(Ga) and OH₂(Ga), since none was found that is clearly lower by ωB97M-V.", "ωB97M-V": -310.3, "PBE0-D3(BJ)": -292.1, "r²SCAN-D4": -298.9, "LC-ωPBE-D3(BJ)": -309.0, "CCSD(T)": -316.4, "ωB97M-V in C-PCM": -293.4}], "agreement": {"margin": 4.0, "all methods": {"on_each_member's_sign": {"agree": 2, "disagree": 0}, "on_each_pair's_order": {"agree": 1, "disagree": 0}}, "PBE0-D3(BJ) against ωB97M-V": {"on_each_member's_sign": {"agree": 2, "disagree": 0}, "on_each_pair's_order": {"agree": 1, "disagree": 0}, "mean_difference": 16.4, "mean_absolute_difference_as_percent_of_the_mean_size": 5.1, "mean_absolute_difference_in_changes_between_members_as_percent_of_their_mean_size": 13.0}, "r²SCAN-D4 against ωB97M-V": {"on_each_member's_sign": {"agree": 2, "disagree": 0}, "on_each_pair's_order": {"agree": 1, "disagree": 0}, "mean_difference": 10.1, "mean_absolute_difference_as_percent_of_the_mean_size": 3.1, "mean_absolute_difference_in_changes_between_members_as_percent_of_their_mean_size": 9.6}, "LC-ωPBE-D3(BJ) against ωB97M-V": {"on_each_member's_sign": {"agree": 2, "disagree": 0}, "on_each_pair's_order": {"agree": 1, "disagree": 0}, "mean_difference": 1.05, "mean_absolute_difference_as_percent_of_the_mean_size": 0.3, "mean_absolute_difference_in_changes_between_members_as_percent_of_their_mean_size": 1.9}, "CCSD(T) against ωB97M-V": {"on_each_member's_sign": {"agree": 2, "disagree": 0}, "on_each_pair's_order": {"agree": 1, "disagree": 0}, "mean_difference": -6.45, "mean_absolute_difference_as_percent_of_the_mean_size": 2.0, "mean_absolute_difference_in_changes_between_members_as_percent_of_their_mean_size": 2.6}, "ωB97M-V in C-PCM against ωB97M-V": {"on_each_member's_sign": {"agree": 2, "disagree": 0}, "on_each_pair's_order": {"agree": 1, "disagree": 0}, "mean_difference": 9.05, "mean_absolute_difference_as_percent_of_the_mean_size": 2.8, "mean_absolute_difference_in_changes_between_members_as_percent_of_their_mean_size": 58.1}}}]}